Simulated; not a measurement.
{"formula": "YCu2Zn", "space_group": "Pnma", "property": "orbital make-up of the electronic states", "method": {"name": "r²SCAN, with Löwdin's projections of the states", "program": "our DFT code", "known_error": "In our tests on 61 crystals, our DFT code and VASP agreed within 0.05 eV on a centre and 1 point on a share nine times in ten, but another choice of orbitals often changes a share by 10 to 60% of itself, and typically moves a centre by 0.1 eV, or by 0.3 for an early metal's d and 0.7 for a metal's p."}, "notes": ["Our DFT code projects the states on free atoms' orbitals, made orthogonal by Löwdin's method, and our own script averages over energy, so counts and shares are approximate.", "A shell's centre is the mean energy of the middle 80% of its filled states, over all its element's atoms, and its marks are the means around their 10% and 90% points. Its count includes its share of the bonds, so a formally empty shell has one too.", "In our tests against measurement (in arXiv:1505.05245 and arXiv:2007.11150), r²SCAN put the d states of Zn and Cd 1.6 to 3.2 eV too high.", "Energies are from the Fermi level, and states are counted down to −12 eV, or −17 for Y 4d and Zn 3d. A shell may have gaps between its marks, so its centre is a mean and needn't be a level. Weight in a distant band can pull a mark far out, and the centre too.", "Densities of states are of both spins, and are converged to about 5%, except beside narrow peaks and in dips. Those at the Fermi level are averaged over about 0.1 eV, so beside a steep edge they take in its tail.", "The d shell of Y is wide enough to take in part of the neighbours' states, so its weight in the filled states and at the Fermi level can be too high."], "caution": "Some of these results are doubtful; see the notes after them.", "values": {"filled_shells": {"Y 4d": {"electrons_per_atom": 2.5, "centre_eV": -2.4, "lower_mark_eV": -5.5, "upper_mark_eV": -0.3}, "Cu 3d": {"electrons_per_atom": 9.7, "centre_eV": -3.27, "lower_mark_eV": -4.1, "upper_mark_eV": -2.4}, "Zn 3d": {"electrons_per_atom": 9.9, "centre_eV": -7.38, "lower_mark_eV": -7.6, "upper_mark_eV": -7.1}}, "states_at_the_fermi_level_per_eV_per_atom": 0.47, "mean_states_per_eV_per_atom_in_ranges_from_the_fermi_level": {"−1.5 to 0 eV": 0.43, "−0.3 to 0 eV": 0.48, "0 to 0.3 eV": 0.45, "0 to 1.5 eV": 0.47}, "shares_at_the_fermi_level_percent": {"Y 4d": 47, "Cu 3d": 9, "the rest": 43}, "states_at_the_fermi_level_per_eV_per_atom_of_its_element": {"Y 4d": 0.88, "Cu 3d": 0.089, "Zn 3d": 0.009}}, "structure": {"cell": {"a": 6.939, "b": 4.08, "c": 9.364}, "sites": [["Y", "4c", 0.2253, 0.25, 0.182], ["Cu", "4c", 0.0704, 0.25, 0.8835], ["Cu", "4c", 0.2617, 0.25, 0.4713], ["Zn", "4c", 0.4472, 0.25, 0.8963]], "relaxed_in": "r²SCAN", "starting_structure": "a calculated one from the Alexandria database"}, "ground_state": {"method": "r²SCAN", "program": "our DFT code", "energy_above_hull_meV_per_atom": 22, "magnetic_order": "none"}, "notes_on_the_results": {"notes": ["Within 1.5 eV of the Fermi level the density of states, per eV and atom and averaged over about 0.1 eV, is highest (0.66) at +0.80 eV. Within 1.5 eV of the Fermi level it is lowest (0.22) at +1.45 eV.", "The rest of the states lies in shells that aren't named, such as most elements' outer s, or in no orbital, as between the atoms. At the Fermi level it is so large that the named shells are a poor description. Most metals' empty p shells aren't projected on, so their neighbours' counts and shares take in part of that weight."]}, "run_times": {"this_property": ["Our DFT code, r²SCAN single point with density of states (16 atoms, 180 k-points, 1,120-point k-mesh for the density of states): 49 s on 16 vCPUs (AMD EPYC)."]}}